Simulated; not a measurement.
{"formula": "Ca3Ni6Si2", "space_group": "Im-3m", "property": "electric field gradients and quadrupole couplings", "method": {"name": "r²SCAN", "program": "our DFT code", "known_error": "In our tests on 74 crystals, none a known magnet or with a U, 83 quadrupole couplings lay typically 10% from the measured ones, but small ones can be far off, and in four salts with nearly degenerate d orbitals Fe's Mössbauer splittings were mostly 1.6 to 3 times too large."}, "notes": ["The gradients are for atoms at rest. Vzz is the tensor's principal value of largest size. A coupling is the size of eQVzz/h, for the isotope's tabulated quadrupole moment Q (Stone, IAEA, INDC(NDS)-0833, 2021).", "The gradient at Ni is less sure than the known error says. In our repeats of gradients over 0.3 × 10²¹ V/m² that passed our other checks, our DFT code's and VASP's sizes differed by over a quarter at 17 of 48 sites of Ni and 12 of 44 of Ir, against 4% of all others.", "The gradients are those of the magnetic state, whose order, uneven filling of the orbitals or slight distortion can give a site a gradient or an asymmetry that the structure's symmetry forbids. Where it makes a site's atoms differ, the largest is given. An NQR line leaves out the hyperfine field of that order, which would split it."], "caution": "Some of these results are doubtful; see the notes after them.", "structure": {"cell": {"a": 8.764}, "sites": [["Ca", "12e", 0.2929, 0, 0], ["Ni", "24h", 0, 0.323, 0.323], ["Si", "8c", 0.25, 0.25, 0.25]], "relaxed_in": "r²SCAN", "starting_structure": "a calculated one from the Alexandria database"}, "values": {"sites": {"Ca": {"Vzz_1e21_V_per_m2": 4.15, "asymmetry": 0.0, "Vzz_axis": "along ⟨100⟩", "isotope": "43Ca", "quadrupole_coupling_size_MHz": 4.09, "highest_NQR_line_MHz": 0.877}, "Ni": {"Vzz_1e21_V_per_m2": -3.08, "asymmetry": 0.36, "isotope": "61Ni", "quadrupole_coupling_size_MHz": 12.0, "highest_NQR_line_MHz": 6.15}, "Si": {"Vzz_1e21_V_per_m2": 3.22, "asymmetry": 0.0}}}, "ground_state": {"method": "r²SCAN", "program": "our DFT code", "energy_above_hull_meV_per_atom": 36, "magnetic_order": "antiferromagnetic"}, "notes_on_the_results": {"notes": ["Among the atoms of Ca, Vzz lies along 3 different directions.", "At Ni and Si, a coarser mesh of k-points may change the gradient by up to a quarter, or by 0.04 × 10²¹ V/m² where it is small.", "The remaining notes are on the crystal's structure and ground state.", "Each spin is spread over several atoms or lies between them. The spin density's absolute value adds up to 0.46 μB per formula unit, and the moments within atomic spheres, without their signs, to 0.11. The state that counts as parallel spins has a net moment of 0.46 μB per formula unit. DFT often gives a metal weak moments that the real one lacks, so this one's may not be real."]}, "run_times": {"this_property": ["Our DFT code, r²SCAN single point with electric field gradients (44 atoms, 256 k-points, spin-polarised): 1.7 min on 16 vCPUs (Intel Xeon).", "Our DFT code, r²SCAN single point with electric field gradients (44 atoms, 5×5×5 k-mesh, spin-polarised): 5.5 min on 4 vCPUs (Intel Xeon).", "Together these used 49 vCPU-minutes."]}}